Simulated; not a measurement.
{"formula": "KHgPS4", "space_group": "P2_1/m", "property": "refractive index and optical absorption", "method": {"name": "r²SCAN+rVV10 by independent particles, moved to HSE06's gap, without excitons, local fields, phonons or spin–orbit coupling", "program": "dft", "known_error": "In our tests on 54 crystals with direct gaps over 1.2 eV, it missed the refractive index measured below the gap by 3% on average, while Abbe numbers were about a quarter too high, and absorption near the edge was often only half the measured."}, "notes": ["Local fields, which are strong in a molecule or a molecular ion, would lower the index most along its bonds, and can halve the birefringence. If p, d or f levels of Hg form a band edge, spin–orbit coupling mixes them, which can brighten a weak or forbidden transition, though not one that parity forbids, and can shrink the spread between polarisations.", "The onsets share the error of HSE06's gap. In our tests on 150 semiconductors to which it gave 1 to 4 eV, HSE06 missed the measured gap by 0.3 eV on average, and was up to about 1 eV too narrow in ionic ones.", "Coordinates of k are in the reciprocal axes of the conventional cell.", "The remaining notes are on the crystal's structure and ground state.", "The gap in r²SCAN+rVV10 is typically 20 to 30% too narrow, by our tests."], "caution": "The crystal's structure or ground state is in some doubt; see the notes after the results.", "values": {"refractive_index_at_long_wavelengths": 2.27, "electronic_permittivity": 5.13, "refractive_index_at_589_nm": 2.4, "refractive_index_at_589_nm_by_polarisation": {"at 39° from c": 2.28, "along b": 2.38, "at 24° from a": 2.53}, "birefringence_at_long_wavelengths": 0.206, "birefringence_at_589_nm": 0.247, "abbe_number": null, "onset_of_direct_absorption_at_1_per_μm_eV": 2.52, "onset_above_band_gap_eV": 0.15, "onset_of_direct_absorption_at_10_per_μm_eV": 3.44, "direct_absorption_at_589_nm_per_μm": 0, "efficiency_of_an_ideal_solar_cell_0.5_μm_thick_by_direct_absorption_percent": 9.6}, "structure": {"cell": {"a": 6.139, "b": 6.85, "c": 8.472, "beta": 105.62}, "sites": [["K", "2e", 0.2536, 0.25, 0.0703], ["Hg", "2e", 0.2258, 0.25, 0.5474], ["P", "2e", 0.8049, 0.25, 0.6987], ["S", "2e", 0.5796, 0.25, 0.4662], ["S", "2e", 0.6547, 0.25, 0.8799], ["S", "4f", -0.0222, 0.5152, 0.283]], "relaxed_in": "r²SCAN+rVV10", "starting_structure": "a calculated one from the Alexandria database"}, "ground_state": {"method": "r²SCAN+rVV10", "program": "dft", "energy_above_hull_meV_per_atom": 40, "magnetic_order": "none"}, "notes_on_the_results": {"notes": ["Every transition is moved up by 0.70 eV, which makes the least direct gap 2.47 eV, as in HSE06. The band gap in HSE06 is 2.37 eV, and without phonons nothing is absorbed between the two.", "The transition across r²SCAN+rVV10's least direct gap, at the zone-boundary point k = (0, 0, 0.5), is weak: its Kane energy 2|p|²/m is 0.16 eV, as a mean over polarisations. That is summed over the 2 transitions within about 0.03 eV of the lowest. The first transition at that point whose mean Kane energy is 1 eV or more lies 1.61 eV higher.", "Some polarisation reaches 1 per μm at 2.47 eV, and at 3.10 eV all of them do, a spread of 0.63 eV. The first polarisation lies along b and the last at 4° from c, 90° apart. In between, the strongest absorption falls back to 1.5 per μm, at 2.82 eV.", "Up to 9 eV, the mean ε₂, smoothed by 0.1 eV, has peaks of 2.3 at 3.7 eV, 7.9 at 5.4 eV and 7.6 at 7.5 eV.", "The mean index rises by 0.1422 from 656 to 486 nm, for an Abbe number of 9.8, which doesn't count, since the crystal absorbs at or near those wavelengths.", "Sunlight (AM1.5G) offers 7.8 mA/cm² above the band gap of 2.37 eV, of which a film 500 nm thick on a mirror, with no reflection at its front, absorbs 5.0 by direct transitions. With only the radiative loss of a perfect absorber with that gap, a film's efficiency would be 9.6%.", "The remaining notes are on the crystal's structure and ground state.", "The crystal's strongest bonds, judged by their lengths, formed layers before its relaxation, and now form a three-dimensional network."]}, "run_times": {"this_property": ["HSE06 single point with band energies (14 atoms, 30 k-points, bands at 6 k-points): 12 s on 16 vCPUs (AMD EPYC).", "r²SCAN+rVV10 single point with independent-particle optics (14 atoms, 48 k-points, 24-point k-mesh for the optics, 121 bands, k·p interpolation between the k-points): 1.8 min on 4 vCPUs (Intel Xeon).", "r²SCAN+rVV10 single point with independent-particle optics (14 atoms, 48 k-points, 1 k-point for the optics, 25 empty bands): 42 s on 4 vCPUs (Intel Xeon).", "Together these used 13 vCPU-minutes."]}}